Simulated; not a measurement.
{"formula": "TlAg2RhBr6", "space_group": "R-3", "property": "electric field gradients and quadrupole couplings", "method": {"name": "r²SCAN+rVV10", "program": "dft", "known_error": "In our tests on 74 crystals, 83 quadrupole couplings of various elements lay typically 10% from the measured ones, and within 25% four times in five, though small ones can be far off."}, "notes": ["The gradients are for atoms at rest. Vzz is the tensor's principal value of largest size. A coupling is the size of eQVzz/h, for the isotope's tabulated quadrupole moment Q (Stone, IAEA, INDC(NDS)-0833, 2021).", "Spin–orbit coupling is left out, which can move the gradients at and beside Tl. In our tests it moved some heavy elements' by next to nothing, and Bi's in Bi₂Se₃ by over half.", "We haven't compared a gradient at Tl with measurement, so the known error doesn't cover it.", "The remaining notes are on the crystal's structure and ground state.", "r²SCAN+rVV10 puts Cu's and Ag's filled d levels too high, so such a compound's gap is typically 1 to 2 eV too narrow, and can close."], "values": {"sites": {"Tl": {"Vzz_1e21_V_per_m2": -9.47, "asymmetry": 0.0}, "Ag": {"Vzz_1e21_V_per_m2": 3.19, "asymmetry": 0.0}, "Rh": {"Vzz_1e21_V_per_m2": 0.37, "asymmetry": 0.0}, "Br": {"Vzz_1e21_V_per_m2": 32.5, "asymmetry": 0.18, "Vzz_axis": "towards a neighbouring Rh", "isotope": "79Br", "quadrupole_coupling_size_MHz": 243, "highest_NQR_line_MHz": 122}}}, "structure": {"cell": {"a": 6.896, "c": 20.778}, "sites": [["Tl", "3a", 0, 0, 0], ["Ag", "6c", 0, 0, 0.1563], ["Rh", "3b", 0, 0, 0.5], ["Br", "18f", 0.028, 0.306, 0.4296]], "relaxed_in": "r²SCAN+rVV10", "starting_structure": "a calculated one from the Alexandria database"}, "ground_state": {"method": "r²SCAN+rVV10", "program": "dft", "energy_above_hull_meV_per_atom": 46, "magnetic_order": "none"}, "notes_on_the_results": {"notes": ["By Löwdin's projections, Br's p orbital along the axis of Vzz holds 1.58 electrons, and the two across it 1.88 each on average. These counts move charge from anions to cations, so they compare only between sites with like neighbours, and to about 0.03 electron. In our tests such counts followed large changes of a gradient, but not always those of about 10%."]}, "run_times": {"this_property": ["r²SCAN+rVV10 single point with electric field gradients (10 atoms, 196 k-points): 8 s on 16 vCPUs (Intel Xeon).", "r²SCAN+rVV10 single point (10 atoms, 196 k-points): 11 s on 16 vCPUs (Intel Xeon).", "Together these used 5.1 vCPU-minutes."]}}